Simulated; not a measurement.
{"formula": "La3Ru2Ga2", "space_group": "P2_1/m", "property": "Bader charges", "method": {"name": "r²SCAN, with Bader's analysis of the density", "program": "our DFT code", "known_error": "In our tests on over 100 crystals, our DFT code's and VASP's mean charges of an element differed by 0.01 e in the median, and by about 0.3 e at most, in perchlorates, where our DFT code's match a calculation with all the electrons."}, "notes": ["Sites are numbered by element in the order of the structure's list, and are given only where an element's atoms differ by 0.05 e or more.", "A Bader charge is not an oxidation state: in a salt it's usually smaller, and in an alloy it also counts how the atoms share the space.", "Our own script averages the atoms' charges, and gives any maximum of the density on a bond between two like atoms of a non-metal or metalloid to those atoms.", "Electrons between the atoms, as in an electride, count as an atom's unless the density has a maximum there."], "values": {"mean_charges_e": {"La": 1.2, "Ru": -1.18, "Ga": -0.62}, "charges_of_unlike_sites_e": {"La1": 1.27, "La2": 1.27, "La3": 1.25, "La4": 1.17, "La5": 1.16, "La6": 1.16, "Ga1": -0.25, "Ga2": -0.89, "Ga3": -1.0, "Ga4": -0.86, "Ga5": -0.35}, "mean_basin_volumes_Å3": {"La": 23.9, "Ru": 23.7, "Ga": 22.7}}, "structure": {"cell": {"a": 5.869, "b": 13.53, "c": 12.55, "beta": 98.01}, "sites": [["La", "2e", 0.0502, 0.25, 0.0055], ["La", "2e", 0.1808, 0.25, 0.6878], ["La", "2e", 0.8152, 0.25, 0.3485], ["La", "4f", 0.2747, 0.5876, 0.2337], ["La", "4f", 0.3127, 0.0935, 0.4445], ["La", "4f", 0.4424, 0.594, 0.8948], ["Ru", "4f", 0.0709, 0.0834, 0.1865], ["Ru", "4f", 0.1512, 0.5872, 0.4817], ["Ru", "4f", 0.255, 0.0815, 0.8642], ["Ga", "2a", 0, 0, 0], ["Ga", "2e", 0.2722, 0.25, 0.2441], ["Ga", "2e", 0.5034, 0.25, 0.9072], ["Ga", "2e", 0.6642, 0.25, 0.5765], ["Ga", "4f", 0.1613, 0.0021, 0.6695]], "relaxed_in": "r²SCAN", "starting_structure": "a calculated one from the Materials Project"}, "ground_state": {"method": "r²SCAN", "program": "our DFT code", "energy_above_hull_meV_per_atom": 42, "magnetic_order": "none"}, "run_times": {"this_property": ["Our DFT code, r²SCAN single point with Bader charges (42 atoms, 108 k-points): 3.0 min on 16 vCPUs (AMD EPYC)."]}}